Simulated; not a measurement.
{"formula": "Hf2Rh2BiSb", "space_group": "Pm", "property": "Mössbauer parameters", "of": {"nucleus": "121Sb"}, "method": {"name": "r²SCAN", "program": "dft", "known_error": "In our tests its isomer shifts missed 16 measured ones by 0.5 mm/s on average, and its quadrupole couplings missed 83 measured ones of various elements, three of them Sb's, by 10% in the median."}, "notes": ["The parameters are for atoms at rest. Velocities are for the γ ray of 37.13 keV. The coupling is eQVzz, for the ground level's tabulated quadrupole moment Q of −543 mb (Stone, IAEA, INDC(NDS)-0833, 2021). A site's number counts its element's sites in the structure's order.", "The isomer shift is against InSb, from the density at the nucleus by a straight line that is fitted to the measured shifts of 16 sites. In our tests that line put InSb itself at +0.47 mm/s, and not at zero. How well it ranks similar crystals hasn't been tested.", "Spin–orbit coupling is left out, which can move the gradients at and beside Hf, Bi and Sb. In our tests it moved some heavy elements' by next to nothing, and Bi's in Bi₂Se₃ by over half.", "Where the asymmetry is near 1, the signs and Vzz's axis say little."], "caution": "The crystal's structure or ground state is in some doubt; see the notes after the results.", "values": {"sites": {"Sb1": {"isomer_shift_mm_per_s": 2.73, "quadrupole_coupling_mm_per_s": 0.23, "Vzz_1e21_V_per_m2": -0.52, "asymmetry": 0.93, "Vzz_axis": "at 26° to its shortest bond (to Rh)"}, "Sb2": {"isomer_shift_mm_per_s": 2.72, "quadrupole_coupling_mm_per_s": 0.5, "Vzz_1e21_V_per_m2": -1.15, "asymmetry": 0.01, "Vzz_axis": "at 18° to its shortest bond (to Rh)"}, "Sb3": {"isomer_shift_mm_per_s": 2.71, "quadrupole_coupling_mm_per_s": -0.52, "Vzz_1e21_V_per_m2": 1.19, "asymmetry": 0.5, "Vzz_axis": "towards a neighbouring Rh"}, "Sb4": {"isomer_shift_mm_per_s": 2.71, "quadrupole_coupling_mm_per_s": -0.36, "Vzz_1e21_V_per_m2": 0.82, "asymmetry": 0.35, "Vzz_axis": "along b"}}, "mean_isomer_shift_mm_per_s": 2.72}, "structure": {"cell": {"a": 10.949, "b": 4.468, "c": 10.958, "beta": 109.5}, "sites": [["Hf", "1a", 0, 0, 0], ["Hf", "1a", 0.2468, 0, 0.751], ["Hf", "1a", 0.4976, 0, 0.4944], ["Hf", "1a", 0.7496, 0, 0.2485], ["Hf", "1b", 0.1235, 0.5, 0.37], ["Hf", "1b", 0.3721, 0.5, 0.124], ["Hf", "1b", 0.6257, 0.5, 0.8756], ["Hf", "1b", 0.8727, 0.5, 0.6235], ["Rh", "1a", 0.2449, 0, 0.9994], ["Rh", "1a", 0.4989, 0, 0.749], ["Rh", "1a", 0.7439, 0, 0.4939], ["Rh", "1a", 1.0001, 0, 0.2451], ["Rh", "1b", 0.1222, 0.5, 0.6282], ["Rh", "1b", 0.3725, 0.5, 0.3676], ["Rh", "1b", 0.6284, 0.5, 0.1277], ["Rh", "1b", 0.8774, 0.5, 0.8776], ["Bi", "1a", 0.4984, 0, 0.9996], ["Bi", "1a", 0.7489, 0, 0.7482], ["Bi", "1a", 0.9984, 0, 0.4976], ["Bi", "1b", 0.3727, 0.5, 0.6222], ["Sb", "1a", 0.2485, 0, 0.2478], ["Sb", "1b", 0.1233, 0.5, 0.8747], ["Sb", "1b", 0.6232, 0.5, 0.3725], ["Sb", "1b", 0.8745, 0.5, 0.1239]], "relaxed_in": "r²SCAN", "starting_structure": "a calculated one from the Open Quantum Materials Database"}, "ground_state": {"method": "r²SCAN", "program": "dft", "energy_above_hull_meV_per_atom": 1, "magnetic_order": "none"}, "notes_on_the_results": {"notes": ["By Löwdin's projections, Sb2's valence shell holds 1.48 s and 3.66 p electrons, of which the p orbital along the axis of Vzz holds 1.22 electrons, and the two across it 1.22 each on average; Sb3's valence shell holds 1.48 s and 3.66 p electrons, of which the p orbital along the axis of Vzz holds 1.22 electrons, and the two across it 1.22 each on average; Sb4's valence shell holds 1.48 s and 3.66 p electrons, of which the p orbital along the axis of Vzz holds 1.22 electrons, and the two across it 1.22 each on average. These counts move charge from anions to cations, so they compare only between sites with like neighbours, and to about 0.03 electron. In our tests an imbalance of under 0.2 electron followed the gradient poorly. In a few test crystals an s electron was worth about −19 mm/s of shift, and a p electron +1.", "The remaining notes are on the crystal's structure and ground state.", "Without spin–orbit coupling, a narrow gap in r²SCAN of a compound of Sb, Te, Hg or Tl can be too wide as well as too narrow."]}, "run_times": {"this_property": ["r²SCAN single point with electric field gradients (24 atoms, 84 k-points): 45 s on 16 vCPUs (AMD EPYC).", "r²SCAN single point (24 atoms, 84 k-points): 73 s on 16 vCPUs (AMD EPYC).", "Together these used 31 vCPU-minutes."]}}